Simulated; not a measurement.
{"formula": "Fe3IrPt2", "space_group": "P4/mmm", "property": "relaxed structure and formation energy", "method": {"name": "r²SCAN", "program": "our DFT code", "known_error": "On magnetic metals in our tests, it missed measured formation enthalpies by 0.08 eV per atom and volumes by 2% on average. Its competing phases and elements may have used any of our builds. Put on one zero, their energies agreed within 0.13 meV per atom in nine of ten, but about one magnetic run in fifty ended in another state."}, "notes": ["A learned potential took the relaxation's first steps, and DFT finished it. No distortion of lower symmetry was looked for, except any that an order of spins or orbitals brings, so the crystal may be unstable against one.", "The values with spin–orbit coupling rest on a further run, with no atom moved and the spins started along c. All the others leave it out. In our tests on six compounds, our DFT code and VASP differed by 0.01 eV per atom on average in the coupling's effect on the formation energy.", "The hull is built from a list of measured and predicted phases of these elements, in the same method. Most of those were relaxed by a learned potential and then loosely by DFT, which in a few left the potential's cell as it was.", "In our tests the cohesive energies of 22 transition metals missed by 0.4 eV per atom on average, and a compound carries its elements' errors in proportion.", "The states at the Fermi level are averaged over about 0.1 eV.", "A label such as Fe1 counts that element's sites, in the structure's order.", "The formation energy is relative to ferromagnetic bcc Fe, fcc Ir and fcc Pt.", "Our list of phases has no other structure of this formula, so none was compared.", "r²SCAN puts the magnetic metals Cr, Fe and Co too low in energy beside many of their compounds, so one that has been made can seem unstable, most of all where that element is among its competing phases. In our tests, the formation energies of CoSb, Co₂P, Zr₂Co, HfCo₂, FeGe, FeSi and Cr₃Si lay about 0.1 to 0.2 eV per atom above measured ones, but those of Pt's alloys with Cr or Fe (CrPt₃, FePt, FePt₃ and Fe₃Pt) lay about as far below.", "r²SCAN can give a metal moments that are too large, or that the real one lacks, and can choose the wrong order."], "values": {"formation_energy_eV_per_atom": -0.293, "energy_above_hull_meV_per_atom": 1, "cohesive_energy_eV_per_atom": 5.71, "band_gap_eV": 0.0, "states_at_fermi_level_per_eV_per_atom": 0.52, "unenhanced_sommerfeld_coefficient_mJ_per_K2_per_mol_of_atoms": 1.23, "density_g_per_cm3": 15.14, "volume_Å3_per_atom": 13.71, "magnetic_order": "antiferromagnetic", "kind_of_order_is_decided_in_this_method": true, "net_moment_μB_per_formula_unit": 0.0, "formation_energy_with_spin_orbit_eV_per_atom": -0.281, "band_gap_with_spin_orbit_eV": 0.0, "states_at_fermi_level_with_spin_orbit_per_eV_per_atom": 0.54, "dimensions_of_bonding": 3, "is_polar": false, "nearest_neighbours_Å": {"Fe–Ir": 2.6, "Fe–Pt": 2.66}, "neighbours": {"Fe1": "8 Pt at 2.66 Å and 4 Fe at 2.78 Å [cuboctahedron]", "Fe2": "4 Ir at 2.60 Å, 4 Pt at 2.69 Å and 4 Fe at 2.78 Å [cuboctahedron]", "Ir": "8 Fe at 2.60 Å and 4 Ir at 2.78 Å [cuboctahedron]", "Pt": "8 Fe (4 at 2.66 and 4 at 2.69 Å) and 4 Pt at 2.78 Å [cuboctahedron]"}, "shortest_distances_of_other_pairs_Å": {"Ir–Pt": 3.55}, "lowest_mixture_of_other_formulas": [{"formula": "FePt", "space_group": "P4/mmm", "share_of_atoms": 0.667, "formation_energy_eV_per_atom": -0.341, "structure_is_from": "the Materials Project"}, {"formula": "FeIr", "space_group": "Pm-3m", "share_of_atoms": 0.333, "formation_energy_eV_per_atom": -0.2, "structure_is_by_analogy": true}], "energy_above_that_mixture_meV_per_atom": 1}, "structure": {"cell": {"a": 2.777, "c": 10.668}, "sites": [["Fe", "1a", 0, 0, 0], ["Fe", "2g", 0, 0, 0.3405], ["Ir", "1d", 0.5, 0.5, 0.5], ["Pt", "2h", 0.5, 0.5, 0.1676]], "relaxed_in": "r²SCAN", "before_relaxation": {"source": "a calculated one from the Alexandria database", "space_group": "P4/mmm", "cell": {"a": 2.711, "c": 11.244}, "sites": [["Fe", "1a", 0, 0, 0], ["Fe", "2g", 0, 0, 0.3381], ["Ir", "1d", 0.5, 0.5, 0.5], ["Pt", "2h", 0.5, 0.5, 0.1686]]}}, "run_times": {"relaxation_and_ground_state": ["The learned potential PET-OMat, first guess at the structure, which DFT may not use (6 atoms): 11 s on 4 vCPUs (AMD EPYC).", "Our DFT code, r²SCAN single point, 15 runs: from 9 s (6 atoms, 100 k-points, spin-polarised) to 30 s (12 atoms, 256 k-points, spin-polarised, light settings) on 4 vCPUs (AMD EPYC), summing to 5.0 min.", "Our DFT code, r²SCAN single point (12 atoms, 675 k-points, spin-polarised): 14 s on 16 vCPUs (AMD EPYC).", "Our DFT code, r²SCAN relaxation, 3 runs (spin-polarised): from 15 s (12 atoms, 256 k-points, 6 steps) to 21 s (12 atoms, 675 k-points, 4 steps) on 16 vCPUs (AMD EPYC), summing to 53 s.", "Our DFT code, r²SCAN single point, with its SCF unconverged (12 atoms, 256 k-points, spin-polarised, light settings): 3.9 min on 4 vCPUs (AMD EPYC).", "Our DFT code, r²SCAN single point (12 atoms, 256 k-points, spin-polarised, light settings): 92 s on 16 vCPUs (AMD EPYC).", "Our DFT code, r²SCAN single point (12 atoms, 256 k-points, spin-polarised, light settings): 68 s on 4 vCPUs (AMD EPYC).", "Our DFT code, r²SCAN relaxation (12 atoms, 256 k-points, spin-polarised, 7 steps): 74 s on 16 vCPUs (AMD EPYC).", "Our DFT code, r²SCAN single point with band energies (12 atoms, 675 k-points, bands at 152 k-points, spin-polarised): 25 s on 16 vCPUs (AMD EPYC).", "Our DFT code, r²SCAN single point with density of states (12 atoms, 144 k-points, 1,152-point k-mesh for the density of states, spin-polarised): 15 s on 16 vCPUs (AMD EPYC).", "Our DFT code, r²SCAN+SOC single point with density of states (12 atoms, 144 k-points, 1,152-point k-mesh for the density of states): 41 s on 16 vCPUs (AMD EPYC).", "Together these used 2.1 vCPU-hours."]}}